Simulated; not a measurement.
{"formula": "Ti3Sn", "space_group": "Cmcm", "property": "a calculation that gave no result", "of": {"calculation": "the phonons' Boltzmann equation", "settings": {"functional": "r2SCAN", "temperature": 300, "grain": 100}}, "method": {"name": "the phonons' Boltzmann equation, for the crystal as relaxed in r²SCAN", "program": "dft"}, "notes": ["Those differ slightly, which adds to the error of any difference between the runs, and can by itself fail a check.", "The remaining notes are on the crystal's structure and ground state.", "r²SCAN can give a metal moments that are too large, or that the real one lacks, and can choose the wrong order."], "caution": "The crystal's structure or ground state is in some doubt; see the notes after the results.", "structure": {"cell": {"a": 5.736, "b": 10.629, "c": 4.739}, "sites": [["Ti", "4c", 0, 0.1826, 0.25], ["Ti", "8g", 0.2365, 0.9283, 0.25], ["Sn", "4c", 0, 0.6667, 0.25]], "relaxed_in": "r²SCAN", "starting_structure": "a calculated one from the Materials Project"}, "ground_state": {"method": "r²SCAN", "program": "dft", "energy_above_hull_meV_per_atom": 5, "magnetic_order": "antiferromagnetic"}, "notes_on_the_results": {"notes": ["The conductivity isn't settled, since in 23 of the 34 pairs of displaced supercells the electrons settled with other magnetic moments than the crystal's at rest. The supercells have other k-points and another smearing than the ground state, which can change a metal's moments too.", "The remaining notes are on the crystal's structure and ground state.", "The crystal lies 5 meV per atom above another structure of this formula, one built by analogy in space group Pm-3n.", "In its magnetic order, a distortion strains the crystal by up to 0.9% and shifts atoms by up to 0.08 Å, which is averaged out in the structure that is given."]}, "run_times": {"this_calculation": ["Drawing of randomly displaced supercells: 2 s on 4 vCPUs (AMD EPYC).", "r²SCAN single point, 68 runs (spin-polarised): from 2.4 min (48 atoms, 36 k-points) to 16 min (80 atoms, 24 k-points) on 16 vCPUs, summing to 7.1 h.", "r²SCAN single point, 2 runs (80 atoms, 48 k-points, spin-polarised): 6.3 to 7.3 min each on 32 vCPUs (AMD EPYC).", "r²SCAN single point (64 atoms, 18 k-points, spin-polarised): 16 min on 16 vCPUs (AMD EPYC).", "r²SCAN single point (64 atoms, 18 k-points, spin-polarised): 96 min on 32 vCPUs (Intel Xeon).", "r²SCAN single point, with its SCF unconverged (64 atoms, 18 k-points, spin-polarised): 26 min on 16 vCPUs (AMD EPYC).", "Together these used 184 vCPU-hours."]}}